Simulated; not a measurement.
{"property": "core-level binding energies and their shifts (XPS)", "surface": "bare C54-TiSi₂(001)", "species": "CO (carbon monoxide), adsorbed whole. Its O is bonded to 1 Ti of the surface; its C is bonded to 2 Si and 1 Ti of the surface.", "structure_from": "r²SCAN+rVV10 in our DFT code relaxed it, after a search with a learned potential. It's the lowest structure found in which the adsorbate stays whole, and its reactions, which may lead lower, weren't searched for. In that functional it lies at -2.01 eV from the clean slab and the free adsorbate.", "series": ["Core levels after adsorption of light diatomic gases on bare C54-TiSi₂(001), changing the molecule", "Core levels after adsorption of CO on bare silicides and aluminides, changing the compound"], "slab": "The slab was cut from the bulk crystal, with 4 atomic layers. The lowest 2 are held at the bulk's places. Here its cell has 32 Ti, 64 Si, C and O in all, on 1.57 nm², which makes 0.64 of the added species per nm². This four-layer slab takes a slight (2×1) distortion, which is calculated and not a measured one. The clean face is metastable, as a rearranged form of a slab of 96 atoms lies about 1.1 eV lower in r²SCAN+rVV10.", "definition": "A binding energy is the energy that takes one electron out of that atom's core shell, with the other electrons relaxed and the nuclei held, as in the main line of an X-ray photoelectron spectrum (XPS). It counts from the Fermi level. For a shift from a gas, the clean face's work function is added. A shift is this line less the other, so that a positive one is a higher binding energy. Its initial-state part is the change in the depth of the shell's Kohn–Sham level without a hole, and its final-state part is the rest, which is negative where the hole is better screened. Satellites, multiplets and vibrations are left out.", "method": "Plane-wave PAW DFT in VASP 6.6.1, in r²SCAN, RPBE and PBEsol, all on that one structure, with a cutoff of 450 eV, real-space projectors, Gaussian smearing of 0.15 eV, a Γ-centred 3×3 mesh, and the Coulomb kernel cut off across the vacuum. The PAW files are Ti_sv, Si_GW, C and O. Each energy is the difference of two self-consistent total energies, with and without the hole (ΔSCF). The hole is spherical and has no spin, and the rest of the core is frozen. The runs have no spin. The electron goes to the Fermi level. Our own classical correction, for a charge and its mirror image with the calculated dipole, takes out the repulsion of the hole's periodic images. Charges are Bader's, from critic2, and count the hole's own. They're only a rough guide to a shift, since a hole makes its atom's basin swell, and the border between two atoms of one element moves easily. So a species' gain of Bader electrons overstates what the hole draws from the slab, most of all where its atom is bonded to the surface. A bond here is a distance within about 0.4 Å of the sum of two covalent radii.", "scale": "The calculation gives only differences, so each functional is made to match one measured line of each element, which no shift depends on: O 1s at 539.9 eV in H2O gas (as given by Ozaki et al., 2016); C 1s at 290.84 eV in CH4 gas (as given by Wang and Chong, 2025); Ti 2p3/2 at 453.8 eV from the Fermi level in titanium (as given by the X-Ray Data Booklet); Si 2p3/2 at 107.1 eV in SiH4 gas (our estimate from the 107.3 eV that Ozaki et al., 2016 give for Si 2p, which we take for the doublet's centre).", "known_errors": "Our lab check was on faces of metals, clean and with atoms or small molecules. r²SCAN missed 19 measured shifts of the substrate's own top atoms by 0.07 eV on average, or 20% of their mean size (RPBE by 0.06 eV and PBEsol by 0.06 eV), and by 0.1 at most, and had the right sign in 15 of the 15 of 0.2 eV or more. It missed 34 binding energies by 0.20 eV on average, or 0.05% (RPBE by 0.26 eV and PBEsol by 0.27 eV), and by 0.7 at most. In a change of those from one species or surface to another it missed by 0.29 eV, or 23% of the changes' mean size. That met our own marks. It had no case like this one, with such a species on this sort of substrate, so these values' errors may be larger. The scale of Ti is set in a metallic crystal, and carries over to other materials less well. On such scales r²SCAN's binding energies of gases were off from measurements by -0.1 to +0.1 eV for Sn, -1.2 to -0.3 eV for Ti, -1.1 to -0.3 eV for Cr, +0.3 to +0.4 eV for Fe and +0.2 to +0.9 eV for Co (at most 0.3%), and no other element was tested. A distance between such a line and another element's has that error too, and shifts between like compounds should be surer. On the molecules by which we chose the PAW files, r²SCAN's shifts differed on average from those of all-electron PySCF, whose whole core relaxes, by 0.03 eV for O (2%; 8 molecules; 0.05 eV in the final-state part alone), 0.05 eV for C (1%; 10 molecules; 0.03 eV in the final-state part alone), 0.09 eV for Ti (3%; 3 molecules; 0.10 eV in the final-state part alone) and 0.18 eV for Si (7%; 6 molecules; 0.11 eV in the final-state part alone). In tests on Al, Cu or Ru, a line moved by 0.02 eV on average and 0.07 at most with the holes twice as far apart, at the same coverage (6 holes, in PBEsol); by 0.01 eV on average and 0.02 at most with a finer k-mesh (6 holes, in PBEsol); by 0.04 eV on average and 0.14 at most with a cutoff of 600 eV and exact projectors (6 holes, in r²SCAN). At the top of a tall species the holes' distance moved one by 0.11 eV. No thicker slab of a metal was tested. No shift of a surface species from a free molecule was checked against measurements, and such a one also has the error of the face's vacuum level. The lines are for this coverage, and include the field of the species in the other cells. In three PBEsol tests outside metals, a quarter of the coverage moved a line by 0.14 to 0.37 eV, or 14 to 27% of the species' change to the vacuum level. A line also depends on its structure: bonds 0.02 Å shorter moved one molecule's Hf 4f by 0.22 eV.", "substrate": {"about": "Its own lines are of a hole in a supercell of 108 atoms of the bulk crystal, at the slab's calculated lattice. The scales' crystals have lattices of their own, so even a pure metal's line can differ a little from the one that sets its scale.", "binding_energy_eV": {"Ti 2p3/2": {"r²SCAN": 453.35, "RPBE": 453.39, "PBEsol": 453.36}, "Si 2p3/2": {"r²SCAN": 98.97, "RPBE": 99.08, "PBEsol": 99.16}}, "clean_face's_work_function_eV": {"r²SCAN": 3.76, "RPBE": 3.66, "PBEsol": 3.84}, "work_function_with_the_species_in_r²SCAN_eV": 4.05}, "lines": [{"line": "O 1s", "atom": "O1", "which_is": "O in CO, bonded to C, and to Ti of the surface", "atoms_like_it_with_itself": 1, "bond_lengths_ang": {"C": [1.32], "surface Ti": [1.96]}, "height_over_the_clean_face's_outermost_heavy_atom_ang": 1.9, "binding_energy_eV": {"r²SCAN": 530.59, "RPBE": 530.63, "PBEsol": 530.79}, "shifts": [{"from": "free CO's O bonded to C", "eV": {"r²SCAN": -8.3, "RPBE": -8.27, "PBEsol": -8.11}, "initial-state_part_in_r²SCAN_eV": -2.81, "final-state_part_in_r²SCAN_eV": -5.49}], "in_r²SCAN": {"bader_charge_without_and_with_the_hole_e": [-1.15, -0.75], "species'_gain_of_bader_electrons_with_the_hole": 0.8, "correction_for_the_hole's_images_already_included_eV": 0.0}}, {"line": "C 1s", "atom": "C2", "which_is": "C in CO, bonded to O, and to 2 Si and Ti of the surface", "atoms_like_it_with_itself": 1, "bond_lengths_ang": {"O": [1.32], "surface Si": [1.9, 1.91], "surface Ti": [2.19]}, "height_over_the_clean_face's_outermost_heavy_atom_ang": 1.1, "binding_energy_eV": {"r²SCAN": 283.98, "RPBE": 284.01, "PBEsol": 284.21}, "shifts": [{"from": "free CO's C bonded to O", "eV": {"r²SCAN": -8.6, "RPBE": -8.44, "PBEsol": -8.33}, "initial-state_part_in_r²SCAN_eV": -1.78, "final-state_part_in_r²SCAN_eV": -6.82}], "in_r²SCAN": {"bader_charge_without_and_with_the_hole_e": [-0.81, -1.14], "species'_gain_of_bader_electrons_with_the_hole": 0.89, "correction_for_the_hole's_images_already_included_eV": 0.0}}, {"line": "Ti 2p3/2", "atom": "Ti3", "which_is": "surface Ti bonded to 6 Si, and to O and C of the species", "atoms_like_it_with_itself": 1, "bond_lengths_ang": {"Si": [2.62, 2.63, 2.66, 2.76, 2.79, 2.86], "species O": [1.96], "species C": [2.19]}, "height_over_the_clean_face's_outermost_heavy_atom_ang": 0.1, "binding_energy_eV": {"r²SCAN": 454.1, "RPBE": 454.09, "PBEsol": 454.05}, "shifts": [{"from": "the substrate's own line", "eV": {"r²SCAN": 0.75, "RPBE": 0.69, "PBEsol": 0.69}, "initial-state_part_in_r²SCAN_eV": 1.01, "final-state_part_in_r²SCAN_eV": -0.26}], "in_r²SCAN": {"bader_charge_without_and_with_the_hole_e": [1.44, 1.04], "correction_for_the_hole's_images_already_included_eV": 0.0}}, {"line": "Si 2p3/2", "atom": "Si4", "which_is": "surface Si bonded to 2 Si and 3 Ti, and to C of the species", "atoms_like_it_with_itself": 1, "bond_lengths_ang": {"Si": [2.58, 2.59], "Ti": [2.64, 2.67, 2.82], "species C": [1.9]}, "height_over_the_clean_face's_outermost_heavy_atom_ang": 0.1, "binding_energy_eV": {"r²SCAN": 99.28, "RPBE": 99.36, "PBEsol": 99.45}, "shifts": [{"from": "the substrate's own line", "eV": {"r²SCAN": 0.31, "RPBE": 0.28, "PBEsol": 0.29}, "initial-state_part_in_r²SCAN_eV": 0.29, "final-state_part_in_r²SCAN_eV": 0.02}], "in_r²SCAN": {"bader_charge_without_and_with_the_hole_e": [0.29, -0.39], "correction_for_the_hole's_images_already_included_eV": 0.0}}, {"line": "Si 2p3/2", "atom": "Si5", "which_is": "surface Si bonded to Si and 3 Ti, and to C of the species", "atoms_like_it_with_itself": 1, "bond_lengths_ang": {"Si": [2.59], "Ti": [2.63, 2.68, 2.77], "species C": [1.91]}, "height_over_the_clean_face's_outermost_heavy_atom_ang": 0.1, "binding_energy_eV": {"r²SCAN": 99.25, "RPBE": 99.32, "PBEsol": 99.42}, "shifts": [{"from": "the substrate's own line", "eV": {"r²SCAN": 0.27, "RPBE": 0.25, "PBEsol": 0.26}, "initial-state_part_in_r²SCAN_eV": 0.27, "final-state_part_in_r²SCAN_eV": 0.0}], "in_r²SCAN": {"bader_charge_without_and_with_the_hole_e": [0.25, -0.41], "correction_for_the_hole's_images_already_included_eV": 0.0}}], "agreement_of_the_functionals": {"shifts_whose_sign_they_agree_on": 5, "shifts_whose_sign_they_disagree_on": 0, "their_mean_span": "0.11 eV, or 3% of the shifts' mean size"}, "clean_face's_top_atoms'_binding_energies_in_r²SCAN_eV": ["Si bonded to 2 Si and 4 Ti, 0.1 Å deep: 99.04", "Ti bonded to 8 Si, 0.1 Å deep: 453.74", "Ti bonded to 10 Si, 2.2 Å deep: 453.35", "Ti bonded to 10 Si, 2.1 Å deep: 453.68", "Si bonded to 2 Si and 5 Ti, 2.2 Å deep: 99.11"], "structure": {"about": "In Å, with z along the outward normal. The atoms with lines are numbered, and the rest of the species and the slab's nearest atoms follow.", "cell_ang": [[12.547, 0.0, 0.0], [-1.763, 12.492, 0.0], [0.0, 0.0, 19.0]], "atoms": ["O1 0.00 0.00 0.00", "C2 -1.04 -0.36 -0.73", "Ti3 0.78 0.26 -1.78", "Si4 -1.22 -1.92 -1.80", "Si5 -2.15 0.76 -1.80", "Si -3.03 -3.76 -1.92", "Si -0.71 -3.09 -4.05", "Si -2.41 2.02 -4.05", "Si 1.13 -1.10 -3.99", "Si -4.70 1.37 -1.86", "Ti -1.62 -0.55 -4.02", "Si 0.20 1.52 -4.02", "Si -0.20 2.74 -1.94", "Ti -0.30 -4.42 -1.96", "Ti -2.84 3.35 -1.94", "Si 3.43 -0.50 -1.95", "Ti -3.97 -1.32 -2.01", "Si 2.37 2.55 -1.96", "Si 1.53 -2.49 -1.87", "Ti 2.92 1.03 -4.00", "Si -3.37 -2.63 -4.07", "Si -4.33 0.04 -4.06"]}, "run_times": ["the ground state of a slab in VASP, in PBEsol and then RPBE and then r²SCAN (98 atoms): 1,987 s on 16 vCPUs (Intel Xeon).", "a core hole of a slab in VASP, in PBEsol and then RPBE and then r²SCAN, 5 runs (98 atoms): 1,418 to 3,449 s each on 16 vCPUs (AMD EPYC, Intel Xeon)."]}